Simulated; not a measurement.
{"formula": "Ga7AlAs8", "space_group": "F-43m", "property": "barrier to an ion's migration", "of": {"ion": "Al", "charge": 3, "mechanism": "vacancy", "path": "the easiest"}, "method": {"name": "r²SCAN in a supercell, on paths from nudged elastic bands in the learned potential PET-MAD", "program": "The DFT code, with UPET 0.3.1 and ASE 3.30 for the paths"}, "notes": ["The barrier is the least energy, above the lowest form of one isolated vacancy, at which the hops that were found join into an endless path. The energy to make the vacancy, its binding to other defects, and zero-point motion are left out.", "The supercell has 64 atoms and repeats every 11.3 Å, with the crystal's lattice held. The vacancy is made by removing Al³⁺, against a uniform background charge, so no polaron goes with it. A real vacancy may take a lower charge than that.", "The potential's own values and the size corrections come from structures that the learned potential PET-MAD relaxed and DFT didn't. The potential was trained on r²SCAN, and has no notion of charge.", "Each energy has its own size correction, for the strain between the defect and its periodic copies, which the potential finds in a cell of 256 atoms. By a sum over point charges, the charge's interaction with its copies makes the barrier too high by about 2.8 eV divided by the static permittivity, which wasn't calculated.", "The search follows a limited number of forms and hops, and can miss a lower path.", "Fixed settings of the search for hops, unless a run says otherwise: BFGS relaxes the defect's forms to 0.015 eV/Å or for 150 steps, whichever comes first. A band starts with 5 to 9 images between its ends, and has springs of 1 eV/Å² and the improved tangent. FIRE moves it to 0.3 eV/Å or for 25 steps, and then, with its top image climbing and looser limits for the others, to 0.04 eV/Å or for 80 steps. A band that passes a resting place is split there. A top image that hasn't settled is then moved on its own, by BFGS. A hop is given up if its ends relax to other places, if over 0.12 eV/Å is left on its top image, or if an atom jumps over 2.2 Å between images. In a larger cell BFGS relaxes each form and saddle to 0.01 eV/Å or for 110 steps, with a saddle kept from moving along its band. Any band still running 120 minutes into the search is stopped, and so is any relaxation at 180 minutes.", "Fixed settings of DFT's correction of a hop: it takes up to 10 quasi-Newton steps, which start from the potential's force constants and move no atom over 0.2 Å. They end once the next is predicted to change the energy by under 0.02 eV, or 0.06 after the last that is allowed, and that change is added. A saddle whose first forces reach 0.15 eV/Å (rms) is also tested by a step off it, if any step is left."], "caution": "Some of these results are doubtful; see the notes after them.", "values": {"barrier_by_its_own_sites_alone_eV": 5.02, "path_crosses_the_crystal": "in all three directions", "hops_calculated_in_DFT": [{"between": "two Al sites", "length_Å": 8.02, "direction": "along ⟨110⟩", "saddle_above_the_lowest_form_eV": 5.02}], "neighbours_of_the_moving_ion": {"at_the_limiting_saddle": "3 As at 2.37 to 2.44 Å and 3 Ga at 2.77 to 2.80 Å", "nearest_other_atom_there": "As at 3.48 Å", "nearest_As_there_had_they_not_moved": "2.26 to 2.45 Å", "nearest_As_when_it_is_on_its_lattice_site": "4 at 2.45 Å"}, "size_correction_in_the_barrier_eV": 0.08, "by_the_learned_potential_alone": {"barrier_by_its_own_sites_alone_eV": 4.71, "energies_along_the_limiting_hop_without_size_correction_eV": [0.0, 1.5, 2.87, 4.02, 4.61, 4.14, 4.62, 3.82, 2.8, 1.36, 0.0], "limiting_hop_bows_by_Å": 2.7}}, "structure": {"cell": {"a": 11.337}, "sites": [["Ga", "4a", 0, 0, 0], ["Ga", "24g", 0.0002, 0.25, 0.25], ["Al", "4b", 0.5, 0.5, 0.5], ["As", "16e", 0.3751, 0.3751, 0.3751], ["As", "16e", 0.875, 0.875, 0.875]], "relaxed_in": "r²SCAN", "starting_structure": "an ordered model of a disordered alloy, made by putting other elements into a structure from the Materials Project or the Crystallography Open Database and relaxing it with the learned potential PET-OMat"}, "ground_state": {"method": "r²SCAN", "program": "dft", "energy_above_hull_meV_per_atom": 1, "magnetic_order": "none"}, "notes_on_the_results": {"notes": ["Only hops between Al's own sites were tried, and the limiting one is 8.02 Å long, while Ga has like sites 4.01 Å from them. A path by way of those is probably lower, so this needn't be Al's real barrier. In three zinc-blende alloys, an ion's barrier by such long hops was 1.7 to 2.3 times that by short ones, at a composition where it had most of the sites.", "The search tries no hop longer than 8.8 Å, and the 5.02 eV hop is nearly that long, so it may have missed a lower path. As the potential relaxes it, the path of the 5.02 eV hop bows 2.7 Å, so there may be other ways between its ends, which weren't followed.", "In the potential, and before any correction for the cell's size, the limiting hop has a resting place on the way, 0.48 eV below the saddle.", "On the potential's vacancy and saddle, r²SCAN found forces of 0.14 eV/Å (rms). Relaxing them in r²SCAN moved atoms by up to 0.13 Å. That took 1 step for the vacancy and 2 steps for the saddle.", "The potential's own barrier is rough, as any over 3 eV is, since a potential learns few cells that are so squeezed.", "In the supercell the potential has 4.62 eV for the saddle that limits its own easiest path, and on the same structures, with no atom moved, a second potential, PET-OMat, has 4.01 eV.", "The remaining notes are on the crystal's structure and ground state.", "At its size, the gap in r²SCAN is typically 20 to 40% too narrow, by our tests, and can be under half the real one."]}, "run_times": {"this_property": ["The learned potential PET-MAD, relaxations and nudged elastic bands for a vacancy's hops (63 atoms, at least 1 path, minima and saddles relaxed again with 255 atoms): 14 min on 16 vCPUs (AMD EPYC).", "The learned potential PET-MAD, finite-difference Hessian to precondition DFT's steps, 2 runs (63 atoms): 43 s each on 4 vCPUs (Intel Xeon).", "r²SCAN single point, 6 runs (63 atoms, 1 k-point, charged cell): 31 to 39 s each on 4 vCPUs (AMD EPYC), summing to 3.5 min.", "Together these used 4.0 vCPU-hours."]}}